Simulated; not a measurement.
{"formula": "AgPb(BF4)F2", "space_group": "P1", "property": "relaxed structure and formation energy", "method": {"name": "r²SCAN+rVV10", "program": "dft", "known_error": "On layered crystals in our tests, it missed measured formation enthalpies by 0.08 eV per atom and volumes by 1.9% on average; but in 131 F-rich crystals, r²SCAN+rVV10, mostly without a U, made every volume smaller than the measured one, by 6% on average. Its competing phases and elements may have used any of our builds. Put on one zero, their energies agreed within 0.13 meV per atom in nine of ten, but about one magnetic run in fifty ended in another state."}, "notes": ["A learned potential took the relaxation's first steps, and DFT finished it. No distortion of lower symmetry was looked for, except any that an order of spins or orbitals brings, so the crystal may be unstable against one.", "The values with spin–orbit coupling rest on a further run, with no atom moved. All the others leave it out. In our tests on four compounds of Pb, formation energies lay 0.12 eV per atom below measured enthalpies on average without the coupling, and 0.03 below with it.", "The hull is built from a list of measured and predicted phases of these elements, in the same method. Most of those were relaxed by a learned potential and then loosely by DFT, which in a few left the potential's cell as it was.", "In our tests the cohesive energies of 22 transition metals missed by 0.4 eV per atom on average, and a compound carries its elements' errors in proportion.", "Without spin–orbit coupling, which lowers free atoms of Tl, Pb, Bi and Po, the cohesive energy is too high.", "A label such as F1 counts that element's sites, in the structure's order.", "The formation energy is relative to fcc Ag, fcc Pb, α-rhombohedral B and F₂ molecules.", "Our list of phases has no other structure of this formula, so none was compared.", "r²SCAN+rVV10 puts Cu's and Ag's filled d levels too high, so such a compound's gap is typically 1 to 2 eV too narrow, and can close.", "With spin–orbit coupling a gap in r²SCAN+rVV10 is usually too narrow, so it needn't be nearer the real one than the gap without."], "values": {"formation_energy_eV_per_atom": -2.497, "energy_above_hull_meV_per_atom": 60, "cohesive_energy_eV_per_atom": 4.48, "band_gap_eV": 3.56, "gap_is_direct": false, "least_direct_gap_eV": 3.89, "density_g_per_cm3": 5.48, "volume_Å3_per_atom": 14.82, "magnetic_order": "none", "formation_energy_with_spin_orbit_eV_per_atom": -2.454, "band_gap_with_spin_orbit_eV": 3.28, "least_direct_gap_with_spin_orbit_eV": 3.41, "dimensions_of_bonding": 3, "is_polar": true, "nearest_neighbours_Å": {"B–F": 1.39, "Ag–F": 2.22, "Pb–F": 2.33}, "neighbours": {"Ag": "6 F at 2.22 to 2.59 Å [2 more F at 2.92 to 2.96 Å]", "Pb": "8 F at 2.33 to 2.91 Å [1 more F at 3.04 Å]", "B": "4 F (1 at 1.39 and 3 at 1.40 Å)", "F1": "1 Ag at 2.30 Å and 2 Pb at 2.38 and 2.43 Å", "F2": "1 B at 1.40 Å and 2 Pb at 2.83 and 2.91 Å", "F3 and F4": "1 B at 1.39 to 1.40 Å, 1 Ag at 2.58 to 2.59 Å and 1 Pb at 2.61 to 2.68 Å", "F5": "1 Ag at 2.22 Å and 2 Pb at 2.33 and 2.80 Å", "F6": "1 B at 1.40 Å and 2 Ag at 2.55 and 2.58 Å"}, "shortest_distances_of_other_pairs_Å": {"Ag–Pb": 3.77}, "lowest_mixture_of_other_formulas": [{"formula": "AgBF4", "space_group": "Pnma", "share_of_atoms": 0.667, "formation_energy_eV_per_atom": -2.539, "structure_is_from": "the Materials Project"}, {"formula": "PbF2", "space_group": "Pnma", "share_of_atoms": 0.333, "formation_energy_eV_per_atom": -2.591, "structure_is_from": "the Materials Project"}], "energy_above_that_mixture_meV_per_atom": 60}, "structure": {"cell": {"a": 4.401, "b": 4.971, "c": 6.885, "alpha": 68.86, "beta": 72.73, "gamma": 89.51}, "sites": [["Ag", "1a", 0, 0, 0], ["Pb", "1a", 0.7179, 0.2703, 0.4635], ["B", "1a", 0.5657, 0.5317, 0.9497], ["F", "1a", 0.138, 0.173, 0.6233], ["F", "1a", 0.3457, 0.4394, 0.1617], ["F", "1a", 0.5199, 0.3491, 0.8452], ["F", "1a", 0.5281, 0.8172, 0.8305], ["F", "1a", 0.7761, 0.8706, 0.3595], ["F", "1a", 0.8749, 0.5197, -0.0319]], "relaxed_in": "r²SCAN+rVV10", "before_relaxation": {"source": "a calculated one from the Alexandria database", "space_group": "P1", "cell": {"a": 4.675, "b": 5.195, "c": 6.964, "alpha": 69.41, "beta": 72.68, "gamma": 89.64}, "sites": [["Ag", "1a", 0, 0, 0], ["Pb", "1a", 0.7362, 0.2293, 0.4861], ["B", "1a", 0.5346, 0.5195, 0.9808], ["F", "1a", 0.1388, 0.1454, 0.6317], ["F", "1a", 0.3, 0.4429, 0.1794], ["F", "1a", 0.5065, 0.3491, 0.8671], ["F", "1a", 0.5279, 0.801, 0.8545], ["F", "1a", 0.8057, 0.8746, 0.3607], ["F", "1a", 0.8134, 0.491, 0.0254]]}}, "notes_on_the_results": {"notes": ["Through its 6 F, Ag shares a face with 1 Pb, and corners with 2 Ag (Ag–F–Ag 151°), 3 Pb and 4 B. Through its 8 F, Pb shares a face with 1 Ag, edges with 2 Pb, and corners with 3 Ag, 2 Pb and 4 B. Through its 4 F, B shares corners with 4 Ag and 4 Pb.", "No moments survive from a start with parallel spins.", "The band gap is indirect, from the zone-boundary point k = (0, 0.5, 0) to the zone-boundary point k = (0, 0, 0.5). The least direct gap lies at the zone-boundary point k = (0, 0.5, 0). Here k is in the reciprocal axes of the conventional cell."]}, "run_times": {"relaxation_and_ground_state": ["The learned potential PET-MAD, first guess at the structure, which DFT may not use (9 atoms): 10 s on 4 vCPUs (AMD EPYC).", "r²SCAN+rVV10 single point, 2 runs (9 atoms): 8 s (48 k-points) and 27 s (72 k-points, spin-polarised) on 4 vCPUs (Intel Xeon).", "r²SCAN+rVV10 relaxation, 2 runs (9 atoms): 12 s (330 k-points, 2 steps) and 15 s (72 k-points, 8 steps) on 16 vCPUs (Intel Xeon).", "r²SCAN+rVV10 single point with band energies (9 atoms, 84 k-points, bands at 261 k-points): 16 s on 16 vCPUs (Intel Xeon).", "r²SCAN+rVV10 single point with band energies (9 atoms, 84 k-points, bands at 44 k-points): 21 s on 4 vCPUs (Intel Xeon).", "r²SCAN+rVV10+SOC single point with band energies, 2 runs (9 atoms, 48 k-points): 7 s (bands at 14 k-points) and 11 s (with a search for the band edges over many further k-points) on 16 vCPUs (Intel Xeon).", "Together these used 21 vCPU-minutes."]}}